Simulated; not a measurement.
{"formula": "Hf6RuZn", "space_group": "I4/mmm", "property": "orbital make-up of the electronic states", "method": {"name": "r²SCAN, with Löwdin's projections of the states", "program": "our DFT code", "known_error": "In our tests on 61 crystals, our DFT code and VASP agreed within 0.05 eV on a centre and 1 point on a share nine times in ten, but another choice of orbitals often changes a share by 10 to 60% of itself, and typically moves a centre by 0.1 eV, or by 0.3 for an early metal's d and 0.7 for a metal's p."}, "notes": ["Our DFT code projects the states on free atoms' orbitals, made orthogonal by Löwdin's method, and our own script averages over energy, so counts and shares are approximate.", "A shell's centre is the mean energy of the middle 80% of its filled states, over all its element's atoms, and its marks are the means around their 10% and 90% points. Its count includes its share of the bonds, so a formally empty shell has one too.", "In our tests against measurement (in arXiv:1505.05245 and arXiv:2007.11150), r²SCAN put the d states of Zn and Cd 1.6 to 3.2 eV too high.", "Energies are from the Fermi level, and states are counted down to −12 eV, or −17 for Hf 5d and Zn 3d. A shell may have gaps between its marks, so its centre is a mean and needn't be a level. Weight in a distant band can pull a mark far out, and the centre too.", "Densities of states are of both spins, and are converged to about 5%, except beside narrow peaks and in dips. Those at the Fermi level are averaged over about 0.1 eV, so beside a steep edge they take in its tail.", "The rest of the states lies in shells that aren't named, such as most elements' outer s, or in no orbital, as between the atoms. Most metals' empty p shells aren't projected on, so their neighbours' counts and shares take in part of that weight.", "These states are calculated without spin–orbit coupling, which would split Hf 5d."], "values": {"filled_shells": {"Hf 5d": {"electrons_per_atom": 3.1, "centre_eV": -1.82, "lower_mark_eV": -4.0, "upper_mark_eV": -0.4}, "Ru 4d": {"electrons_per_atom": 7.4, "centre_eV": -2.71, "lower_mark_eV": -3.9, "upper_mark_eV": -1.4}, "Zn 3d": {"electrons_per_atom": 9.9, "centre_eV": -7.73, "lower_mark_eV": -7.8, "upper_mark_eV": -7.7}}, "states_at_the_fermi_level_per_eV_per_atom": 0.68, "mean_states_per_eV_per_atom_in_ranges_from_the_fermi_level": {"−1.5 to 0 eV": 0.91, "−0.3 to 0 eV": 0.66, "0 to 0.3 eV": 1.05, "0 to 1.5 eV": 0.77}, "shares_at_the_fermi_level_percent": {"Hf 5d": 74, "Ru 4d": 7, "the rest": 19}, "states_at_the_fermi_level_per_eV_per_atom_of_its_element": {"Hf 5d": 0.68, "Ru 4d": 0.36, "Zn 3d": 0.008}}, "structure": {"cell": {"a": 4.558, "c": 15.192}, "sites": [["Hf", "4e", 0, 0, 0.2507], ["Hf", "8g", 0, 0.5, 0.1105], ["Ru", "2a", 0, 0, 0], ["Zn", "2b", 0, 0, 0.5]], "relaxed_in": "r²SCAN", "starting_structure": "a calculated one from the Alexandria database"}, "ground_state": {"method": "r²SCAN", "program": "our DFT code", "energy_above_hull_meV_per_atom": 72, "magnetic_order": "none"}, "notes_on_the_results": {"notes": ["Within 1.5 eV of the Fermi level the density of states, per eV and atom and averaged over about 0.1 eV, is highest (1.28) at the upper end of that range. Within 1.5 eV of the Fermi level it is lowest (0.40) at +1.10 eV."]}, "run_times": {"this_property": ["Our DFT code, r²SCAN single point with density of states (8 atoms, 8×8×8 k-mesh, 15×15×15 k-mesh for the density of states): 3.9 min on 16 vCPUs (Intel Xeon)."]}}